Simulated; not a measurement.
{"material": "amorphous SiO₂/largely crystalline HfO₂ with an oxide layer of 75% Ge and 25% Ta", "family": "dipole layers between amorphous silica and largely crystalline hafnia", "design": {"dopant": "Ta", "codopant": "Ge", "share": 75}, "added_cations_1e14_per_cm2": {"Ge": 5.44, "Ta": 1.81}, "method": "Learned potentials made this structure. NEP89 quenched the two films, and PET-MAD relaxed them, and then, with every mass set to 25 u, melted the middle of the stack at 5000 K, held it at 3200 K for 4.5 ps, cooled it to 1400 K in 9 ps and then to 100 K, and relaxed it. r²SCAN at 500 eV (PAW, Γ point, dipole correction) then relaxed it for up to 12 steps, towards 0.12 eV/Å. Atoms tagged 0 stayed where the potentials put them, and those tagged 2 moved as one body. The undoped stacks' and crystalline oxides' values were calculated beforehand in the DFT code, with the same PAW files. A threshold shift is the vacuum step of a blank, which is the same stack with a layer of HfO₂, less this stack's.", "check_against_measurements": "This method missed its check: for six elements, differences between mean shifts were 0.32 V off, where 0.25 was allowed and predicting no change gives 0.44. That supports a large change's direction, and not its size. The other quantities are unchecked. No measured shift was compared for Ge.", "limits": "There is no silicon channel, gate metal or fixed charge, and the layer was put at the interface by hand. The potentials have no explicit long-range electrostatics. PET-MAD's energies favour large dipoles more than r²SCAN's do, so it probably exaggerates differences between layers. The slab's free faces can set its gap. The melt's height is fixed by an assumed volume for each oxide, which the added thickness mostly repeats.", "note": "This is one small glass. Its step scatters from glass to glass by 0.6 to 1.2 V, depending on the layer, so only the mean of many is a prediction. A state's shares are as the DFT code divides it among the atoms, and another division would give other shares.", "zero_of_the_shifts": "The blank only adds HfO₂ to HfO₂, which should shift nothing, yet its vacuum step lies 0.26 ± 0.05 V from that of the stack with no layer, for an unknown cause. So the zero of these shifts is unsure by about that much, and those from the blank were mostly more negative than the measured ones. This layer's mean shift is negative from the blank and positive from the stack with no layer, so the calculation doesn't show which way it moves a threshold.", "threshold_shift_of_all_cells_V": {"mean": -0.209, "standard_error": 0.072, "cells": 126, "mean_from_the_stack_with_no_layer": 0.06}, "r2SCAN": {"vacuum_step_hafnia_less_silica_eV": -2.408, "slab_gap_eV": 3.587, "highest_filled_state_shares": {"O": 0.96, "Si": 0.02, "Hf": 0.0, "Ge": 0.02, "Ta": 0.0}, "lowest_empty_state_shares": {"O": 0.41, "Si": 0.0, "Hf": 0.52, "Ge": 0.03, "Ta": 0.04}, "threshold_shift_V": 0.837, "largest_force_left_eV_per_angstrom": 0.111, "dopants": {"Ge": {"effective_coordination_number": 4.3, "oxygen_bond_angstrom": 1.775, "share_of_its_oxygens_on_Si": 0.48, "share_of_its_oxygens_on_Hf": 0.3}, "Ta": {"effective_coordination_number": 4.63, "oxygen_bond_angstrom": 1.899, "share_of_its_oxygens_on_Si": 0.44, "share_of_its_oxygens_on_Hf": 0.33}}, "Si_O_Si_bridges": 40, "oxygens_on_one_Si": 16, "O_O_bonds": 0}, "structure_from_the_learned_potentials": {"cell_angstrom": [10.5, 10.5, 29.0], "elements": "O Si Si O O Si Si O O Si O O O O O O Si Si O O O O O Si O O O O O Si O O Si Si Si O O O O O Si O Si O O Si O Si O O O O O O Si Si Si O Si O Si O O O O O Si Si Si O O O O O O O Hf O O Hf Hf O Hf O Hf O O Hf O O O Hf O O Hf O Hf O O Hf O O O O Hf O O O Hf Hf O O O Hf O Hf O Hf O O O Hf O Hf O Hf O O O Hf O O Hf O O Hf O Hf O O O Hf O O O O O O O Ge O Ta O Ge O O O Ta Ge O Ge O O O Ge O Ge O O", "tags": "0111011010010010000011001111000001011000110100110100011000110100110110001221211212112121121222211112112222122112222121112112211212111221221121221111111111111111111111111", "positions_angstrom": [[3.617, 1.126, 7.244], [10.294, 2.811, 10.871], [8.163, 1.444, 12.751], [7.932, 2.363, 14.064], [2.63, 7.328, 5.417], [6.694, 4.686, 10.822], [1.338, 4.04, 13.378], [6.095, 4.151, 5.654], [2.631, 10.182, 11.39], [1.507, 3.139, 6.04], [9.418, 0.23, 5.871], [1.785, 8.208, 9.79], [2.141, 4.634, 5.801], [0.182, 6.115, 5.863], [6.195, 3.3, 10.084], [10.441, 2.784, 5.708], [6.279, 2.517, 5.844], [1.749, 6.162, 6.193], [7.219, 9.412, 6.723], [8.988, 1.961, 7.794], [0.471, 7.647, 15.332], [9.029, 2.475, 11.834], [2.459, 2.173, 5.143], [8.832, 9.543, 6.824], [6.49, 4.296, 12.392], [4.784, 8.017, 11.197], [7.677, 1.034, 9.654], [4.009, 9.005, 13.382], [9.32, 8.074, 6.427], [2.61, 7.685, 8.513], [4.846, 8.746, 6.184], [6.202, 2.205, 7.443], [6.778, 5.261, 6.645], [3.507, 0.969, 10.982], [9.443, 6.507, 6.799], [10.354, 1.416, 9.989], [4.946, 4.232, 14.789], [1.699, 2.822, 7.635], [9.465, 6.393, 8.43], [7.808, 2.2, 5.393], [2.54, 9.403, 12.815], [5.792, 5.931, 10.355], [3.26, 8.761, 5.96], [10.144, 3.976, 9.74], [5.09, 1.649, 5.128], [9.194, 1.832, 6.169], [2.768, 1.764, 9.779], [5.139, 7.968, 12.813], [9.324, 9.931, 8.322], [8.179, 5.276, 10.577], [3.969, 6.852, 8.826], [2.619, 8.9, 7.438], [6.53, 4.688, 8.144], [4.892, 0.494, 10.264], [3.876, 5.482, 14.388], [3.077, 2.262, 8.271], [6.088, 8.315, 7.09], [6.265, 6.781, 6.6], [9.605, 5.512, 9.835], [0.935, 3.375, 11.928], [3.602, 1.123, 5.613], [2.7, 4.954, 13.392], [8.343, 5.433, 6.3], [1.749, 6.509, 7.801], [6.657, 1.233, 12.188], [0.124, 6.252, 10.857], [5.746, 3.326, 8.521], [9.14, 0.905, 9.008], [5.21, 7.319, 9.795], [5.972, 8.356, 8.723], [3.092, 10.142, 5.11], [4.138, 3.494, 8.371], [4.083, 1.561, 15.237], [0.242, 7.94, 21.866], [0.291, 9.691, 23.821], [9.776, 8.688, 17.848], [1.657, 9.689, 22.346], [4.127, 5.989, 19.427], [6.648, 9.812, 20.123], [6.906, 2.682, 22.365], [0.222, 7.853, 19.76], [5.495, 0.937, 21.876], [7.783, 2.781, 18.449], [6.901, 3.232, 16.122], [9.498, 4.433, 23.457], [7.976, 5.31, 14.412], [8.35, 9.687, 23.886], [10.495, 4.526, 19.697], [8.74, 6.55, 16.436], [8.017, 4.432, 22.078], [7.219, 9.208, 10.91], [6.906, 6.183, 22.364], [3.093, 9.687, 23.881], [8.352, 6.186, 23.886], [1.657, 2.688, 22.344], [6.553, 6.17, 20.244], [5.286, 7.837, 19.678], [3.863, 3.848, 17.639], [6.52, 4.524, 18.27], [6.909, 9.684, 22.36], [1.538, 9.539, 19.877], [9.3, 6.383, 19.605], [5.536, 2.682, 23.837], [5.49, 4.432, 21.878], [1.656, 6.189, 22.346], [2.772, 7.94, 22.062], [9.271, 2.76, 19.967], [8.02, 7.934, 22.073], [9.496, 7.935, 23.456], [5.268, 4.394, 19.831], [6.838, 7.911, 18.283], [5.492, 7.928, 21.878], [8.35, 2.682, 23.89], [9.498, 0.936, 23.455], [5.537, 6.181, 23.837], [5.043, 2.703, 16.492], [0.24, 4.438, 21.865], [5.117, 0.99, 19.769], [6.638, 2.668, 20.192], [3.758, 8.032, 18.189], [0.293, 2.688, 23.822], [2.405, 2.601, 18.62], [4.024, 2.725, 20.016], [4.239, 4.436, 23.458], [5.535, 9.685, 23.827], [2.891, 5.964, 17.787], [1.279, 6.18, 20.304], [2.774, 0.937, 22.06], [9.676, 8.847, 11.153], [4.239, 7.936, 23.458], [3.495, 0.812, 18.36], [5.971, 1.598, 17.978], [10.311, 1.069, 19.751], [2.77, 4.441, 22.062], [0.292, 6.186, 23.823], [8.101, 9.541, 18.733], [0.245, 0.942, 21.864], [4.24, 0.935, 23.457], [4.194, 9.627, 19.973], [1.294, 2.738, 20.286], [8.023, 0.935, 22.07], [7.917, 6.048, 18.172], [3.094, 2.688, 23.873], [3.093, 6.19, 23.878], [8.75, 10.475, 13.072], [9.085, 4.338, 18.117], [1.489, 4.459, 18.293], [1.91, 9.635, 17.054], [8.608, 0.896, 18.312], [6.548, 0.288, 10.722], [3.64, 1.834, 12.376], [6.88, 3.916, 14.213], [2.007, 0.013, 13.896], [2.888, 9.599, 18.604], [4.763, 6.547, 13.561], [0.865, 1.448, 18.171], [9.433, 9.605, 20.161], [9.573, 6.445, 14.701], [2.884, 1.53, 13.964], [9.068, 7.618, 13.407], [0.623, 7.92, 11.072], [1.57, 8.13, 12.562], [1.24, 7.152, 17.985], [0.173, 5.004, 14.038], [0.717, 8.414, 16.832], [3.31, 5.975, 15.848], [8.254, 8.896, 12.353], [6.649, 8.357, 13.199], [1.71, 2.781, 14.361]]}, "structure_after_r2SCAN": {"cell_angstrom": [10.5, 10.5, 29.0], "elements": "O Si Si O O Si Si O O Si O O O O O O Si Si O O O O O Si O O O O O Si O O Si Si Si O O O O O Si O Si O O Si O Si O O O O O O Si Si Si O Si O Si O O O O O Si Si Si O O O O O O O Hf O O Hf Hf O Hf O Hf O O Hf O O O Hf O O Hf O Hf O O Hf O O O O Hf O O O Hf Hf O O O Hf O Hf O Hf O O O Hf O Hf O Hf O O O Hf O O Hf O O Hf O Hf O O O Hf O O O O O O O Ge O Ta O Ge O O O Ta Ge O Ge O O O Ge O Ge O O", "tags": "0111011010010010000011001111000001011000110100110100011000110100110110001221211212112121121222211112112222122112222121112112211212111221221121221111111111111111111111111", "positions_angstrom": [[3.617, 1.126, 7.244], [10.368, 2.81, 10.804], [8.285, 1.429, 12.741], [8.098, 2.357, 14.053], [2.63, 7.328, 5.417], [6.715, 4.702, 10.789], [1.407, 4.082, 13.269], [6.095, 4.151, 5.654], [2.728, 10.165, 11.352], [1.507, 3.139, 6.04], [9.418, 0.23, 5.871], [1.79, 8.231, 9.773], [2.141, 4.634, 5.801], [0.182, 6.115, 5.863], [6.195, 3.311, 10.085], [10.441, 2.784, 5.708], [6.279, 2.517, 5.844], [1.749, 6.162, 6.193], [7.219, 9.412, 6.723], [8.988, 1.961, 7.794], [0.416, 7.887, 15.058], [9.146, 2.445, 11.813], [2.459, 2.173, 5.143], [8.832, 9.543, 6.824], [6.56, 4.301, 12.363], [4.806, 8.072, 11.166], [7.764, 1.107, 9.706], [4.019, 9.001, 13.386], [9.32, 8.074, 6.427], [2.61, 7.685, 8.513], [4.846, 8.746, 6.184], [6.202, 2.205, 7.443], [6.778, 5.261, 6.645], [3.546, 0.986, 10.95], [9.443, 6.507, 6.799], [10.439, 1.414, 9.934], [5.021, 4.307, 14.719], [1.699, 2.822, 7.635], [9.465, 6.393, 8.43], [7.808, 2.2, 5.393], [2.567, 9.396, 12.771], [5.819, 5.963, 10.364], [3.26, 8.761, 5.96], [10.163, 3.976, 9.689], [5.09, 1.649, 5.128], [9.194, 1.832, 6.169], [2.769, 1.758, 9.769], [5.182, 8.031, 12.768], [9.324, 9.931, 8.322], [8.207, 5.265, 10.557], [3.969, 6.852, 8.826], [2.619, 8.9, 7.438], [6.53, 4.688, 8.144], [4.958, 0.59, 10.246], [3.951, 5.526, 14.244], [3.077, 2.262, 8.271], [6.088, 8.315, 7.09], [6.265, 6.781, 6.6], [9.626, 5.507, 9.81], [1.017, 3.414, 11.827], [3.602, 1.123, 5.613], [2.815, 4.917, 13.257], [8.343, 5.433, 6.3], [1.749, 6.509, 7.801], [6.754, 1.25, 12.219], [0.143, 6.253, 10.832], [5.746, 3.326, 8.521], [9.189, 0.908, 8.995], [5.21, 7.332, 9.781], [5.972, 8.356, 8.723], [3.092, 10.142, 5.11], [4.138, 3.494, 8.371], [4.038, 1.633, 15.14], [0.108, 8.219, 21.567], [0.157, 9.97, 23.521], [9.663, 9.0, 17.548], [1.523, 9.968, 22.046], [4.007, 6.26, 19.153], [6.519, 10.067, 19.839], [6.772, 2.961, 22.065], [0.09, 8.136, 19.454], [5.36, 1.216, 21.576], [7.682, 3.026, 18.161], [6.908, 3.212, 16.044], [9.363, 4.712, 23.157], [8.127, 5.216, 14.409], [8.215, 9.966, 23.587], [10.371, 4.803, 19.397], [8.715, 6.813, 16.213], [7.883, 4.711, 21.778], [7.233, 9.258, 10.85], [6.771, 6.462, 22.065], [2.958, 9.966, 23.581], [8.217, 6.466, 23.587], [1.522, 2.967, 22.044], [6.43, 6.43, 19.941], [5.169, 8.105, 19.373], [3.811, 4.072, 17.438], [6.4, 4.788, 17.952], [6.775, 9.963, 22.06], [1.4, 9.836, 19.579], [9.185, 6.659, 19.315], [5.401, 2.962, 23.537], [5.356, 4.711, 21.578], [1.521, 6.468, 22.046], [2.638, 8.219, 21.762], [9.17, 3.027, 19.682], [7.886, 8.213, 21.773], [9.362, 8.214, 23.156], [5.141, 4.64, 19.515], [6.723, 8.175, 17.992], [5.357, 8.207, 21.578], [8.216, 2.961, 23.59], [9.364, 1.215, 23.156], [5.402, 6.46, 23.537], [4.957, 2.846, 16.333], [0.106, 4.717, 21.565], [4.972, 1.23, 19.517], [6.516, 2.968, 19.91], [3.644, 8.301, 17.894], [0.159, 2.968, 23.522], [2.29, 2.879, 18.352], [3.892, 2.976, 19.771], [4.105, 4.716, 23.159], [5.401, 9.964, 23.528], [2.776, 6.235, 17.528], [1.161, 6.462, 20.003], [2.64, 1.216, 21.76], [9.714, 8.896, 11.084], [4.105, 8.215, 23.159], [3.375, 1.086, 18.087], [5.893, 1.737, 17.793], [10.195, 1.326, 19.438], [2.636, 4.72, 21.763], [0.158, 6.466, 23.523], [7.959, 9.833, 18.419], [0.111, 1.221, 21.565], [4.106, 1.214, 23.157], [4.048, 9.876, 19.7], [1.172, 3.015, 19.997], [7.888, 1.214, 21.77], [7.792, 6.313, 17.901], [2.959, 2.967, 23.573], [2.959, 6.469, 23.578], [8.829, 10.441, 13.063], [8.97, 4.61, 17.846], [1.38, 4.737, 18.0], [1.798, 9.916, 16.764], [8.54, 1.169, 18.03], [6.599, 0.36, 10.718], [3.644, 1.863, 12.335], [6.994, 3.875, 14.146], [1.987, 0.022, 13.818], [2.765, 9.872, 18.303], [4.868, 6.566, 13.438], [0.759, 1.729, 17.877], [9.275, 9.854, 19.859], [9.624, 6.516, 14.54], [2.837, 1.548, 13.88], [9.02, 7.493, 13.144], [0.629, 7.925, 11.032], [1.596, 8.129, 12.509], [1.124, 7.439, 17.693], [0.302, 5.101, 13.937], [0.596, 8.703, 16.539], [3.307, 6.12, 15.628], [8.282, 8.923, 12.257], [6.676, 8.466, 13.163], [1.68, 2.813, 14.272]]}, "run_times": ["melt and quench of 2 cells with the learned potential PET-MAD, 64 runs (169 atoms): 2,138 to 6,758 s each on 4 vCPUs (AMD EPYC, Intel Xeon).", "r²SCAN relaxation, 127 runs (169 atoms): 109 to 902 s each on 16 vCPUs (AMD EPYC, Intel Xeon).", "HSE06 single point, 4 runs (169 atoms): 449 to 876 s each on 16 vCPUs (AMD EPYC, Intel Xeon)."]}